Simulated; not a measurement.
{"formula": "Rh3Al", "space_group": "P6_3/mmc", "property": "relaxed structure and formation energy", "method": {"name": "r²SCAN", "program": "dft", "known_error": "On alloys and other crystals with few anions or none in our tests, it missed measured formation enthalpies by 0.05 eV per atom and volumes by 1.5% on average. Its competing phases and elements may have used any of our builds. Put on one zero, their energies agreed within 0.13 meV per atom in nine of ten, but about one magnetic run in fifty ended in another state."}, "notes": ["A learned potential took the relaxation's first steps, and DFT finished it. No distortion of lower symmetry was looked for, except any that an order of spins or orbitals brings, so the crystal may be unstable against one.", "The hull is built from a list of measured and predicted phases of these elements, in the same method. Most of those were relaxed by a learned potential and then loosely by DFT, which in a few left the potential's cell as it was.", "In our tests the cohesive energies of 22 transition metals missed by 0.4 eV per atom on average, and a compound carries its elements' errors in proportion.", "The states at the Fermi level are averaged over about 0.1 eV.", "The formation energy is relative to fcc Rh and fcc Al.", "The relaxed crystal is itself among the listed phases, one from the Materials Project."], "structure": {"cell": {"a": 5.4, "c": 4.33}, "sites": [["Rh", "6h", 0.8327, 0.6654, 0.25], ["Al", "2c", "1/3", "2/3", 0.25]], "relaxed_in": "r²SCAN", "before_relaxation": {"source": "a calculated one from the Open Quantum Materials Database", "space_group": "P6_3/mmc", "cell": {"a": 5.457, "c": 4.371}, "sites": [["Rh", "6h", 0.8326, 0.6652, 0.25], ["Al", "2c", "1/3", "2/3", 0.25]]}}, "values": {"formation_energy_eV_per_atom": -0.502, "energy_above_hull_meV_per_atom": 82, "cohesive_energy_eV_per_atom": 5.48, "band_gap_eV": 0.0, "states_at_fermi_level_per_eV_per_atom": 0.7, "unenhanced_sommerfeld_coefficient_mJ_per_K2_per_mol_of_atoms": 1.65, "density_g_per_cm3": 10.19, "volume_Å3_per_atom": 13.67, "magnetic_order": "none", "dimensions_of_bonding": 3, "is_polar": false, "nearest_neighbours_Å": {"Rh–Al": 2.66}, "neighbours": {"Rh": "4 Al (2 at 2.66 and 2 at 2.70 Å) and 8 Rh (4 at 2.67, 2 at 2.69 and 2 at 2.71 Å) [anticuboctahedron]", "Al": "12 Rh (6 at 2.66 and 6 at 2.70 Å) [anticuboctahedron]"}, "shortest_distances_of_other_pairs_Å": {"Al–Al": 3.8}, "lowest_mixture_of_other_formulas": [{"formula": "RhAl", "space_group": "Pm-3m", "share_of_atoms": 0.5, "formation_energy_eV_per_atom": -1.167, "structure_is_from": "the Materials Project"}, {"formula": "Rh", "share_of_atoms": 0.5}], "energy_above_that_mixture_meV_per_atom": 82}, "measured": ["Measured on Rh3Al (phase not stated): density 10.089 g/cm³ (X-ray)."], "notes_on_the_results": {"notes": ["Another structure of this formula, one built by analogy with a form of Rh₃Ga, in space group I4/mmm, lies 15 meV per atom below the crystal. That structure has a formation energy of −0.516 eV per atom and 13.7 Å³ per atom, and is listed with 4 atoms in its primitive cell. On its own mesh of k-points, that structure's gap is zero in r²SCAN.", "No lower state came from starting with parallel or opposed spins."]}, "run_times": {"relaxation_and_ground_state": ["The learned potential PET-MAD, first guess at the structure, which DFT may not use (8 atoms): 13 s on 4 vCPUs (AMD EPYC).", "r²SCAN single point, 10 runs (8 atoms): from 6 s (392 k-points, light settings) to 30 s (392 k-points, spin-polarised, light settings) on 4 vCPUs (Intel Xeon), summing to 2.2 min.", "r²SCAN single point, 2 runs (16 atoms, 192 k-points, spin-polarised, light settings): 8 s each on 16 vCPUs.", "r²SCAN relaxation (8 atoms, 441 k-points, 7 steps): 11 s on 4 vCPUs (Intel Xeon).", "r²SCAN relaxation (8 atoms, 972 k-points, 4 steps): 6 s on 16 vCPUs (Intel Xeon).", "r²SCAN single point with band energies (8 atoms, 576 k-points, bands at 166 k-points): 13 s on 4 vCPUs (Intel Xeon).", "Together these used 17 vCPU-minutes."]}}